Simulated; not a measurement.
{"formula": "C10H10O2", "space_group": "P-1", "property": "band gap under pressure", "method": {"name": "r²SCAN+rVV10, from cells of slightly less and more volume with the shape and atoms relaxed, at 0 K", "program": "dft", "known_error": "In our tests of r²SCAN on nine mostly stiff crystals without moments, the gap's dE/d ln V was on average 1.0 eV from the measured one and its dE/dP 7 meV per GPa, though a soft crystal's error per GPa can be many times that."}, "notes": ["Its molecules, chains or layers are only weakly bound to one another, so the modulus, and any slope per GPa, is rough.", "The remaining notes are on the crystal's structure and ground state.", "In a crystal of molecules, the gap in r²SCAN+rVV10 was typically 35 to 45% narrower than by G₀W₀ in our tests."], "caution": "Some of these results are doubtful; see the notes after them.", "values": {"gap_slope_with_pressure_meV_per_GPa": -63.2, "gap_slope_with_log_volume_eV": 0.84, "least_direct_gap_slope_with_log_volume_eV": 0.86, "hydrostatic_bulk_modulus_GPa": 13.2}, "structure": {"cell": {"a": 7.24, "b": 7.114, "c": 8.724, "alpha": 96.56, "beta": 96.43, "gamma": 116.12}, "sites": [["C", "2i", 0.0387, 0.247, 0.1933], ["C", "2i", 0.0502, 0.2584, 0.0407], ["C", "2i", 0.0772, 0.7586, 0.2369], ["C", "2i", 0.1133, 0.7622, 0.0809], ["C", "2i", 0.2101, 0.2722, 0.3102], ["C", "2i", 0.2325, 0.7759, 0.3568], ["C", "2i", 0.3067, 0.781, 0.051], ["C", "2i", 0.4215, 0.3189, 0.2717], ["C", "2i", 0.4225, 0.7969, 0.3233], ["C", "2i", 0.4603, 0.7995, 0.1697], ["H", "2i", 0.1044, 0.7841, 0.7623], ["H", "2i", 0.1132, 0.2521, 0.6225], ["H", "2i", 0.1958, 0.2857, 0.0025], ["H", "2i", 0.2012, 0.773, 0.4755], ["H", "2i", 0.3352, 0.7808, 0.9318], ["H", "2i", 0.4336, 0.17, 0.2578], ["H", "2i", 0.3909, 0.1857, 0.8549], ["H", "2i", 0.4521, 0.3865, 0.1661], ["H", "2i", 0.4578, 0.1909, 0.5836], ["H", "2i", 0.4588, 0.5708, 0.6294], ["O", "2i", 0.1083, 0.2616, 0.7352], ["O", "2i", 0.1835, 0.2522, 0.4465]], "relaxed_in": "r²SCAN+rVV10", "starting_structure": "a measured one from the Crystallography Open Database"}, "ground_state": {"method": "r²SCAN+rVV10", "program": "dft", "energy_above_hull_meV_per_atom": 181, "band_gap_eV": 2.39, "magnetic_order": "none"}, "notes_on_the_results": {"notes": ["With 2% less and more volume (steps of 0.02 in ln V), and the shape and atoms relaxed, the pressure changes by +0.29 and −0.24 GPa, which is a bulk modulus of 13.2 GPa. Each 1% of volume changes a by 0.31%, b by 0.49% and c by 0.08%, and the angles too.", "The r²SCAN+rVV10 gap changes by −17 meV when squeezed and by +16 meV when stretched, so dE/d ln V is 0.84 eV and dE/dP is −63.2 meV per GPa.", "The least direct gap changes by −18 meV when squeezed and by +17 meV when stretched, so its dE/d ln V is 0.86 eV and its dE/dP is −65.1 meV per GPa.", "A slope of under 1 eV in the volume is within the method's error, so even its sign is unsure.", "The remaining notes are on the crystal's structure and ground state.", "Its volume ends 8% smaller than in the measured structure from which it began. The calculation leaves out thermal and zero-point expansion."]}, "run_times": {"this_property": ["r²SCAN+rVV10 relaxation in a fixed cell, 11 runs (44 atoms, 120 k-points): from 26 s (1 step) to 1.9 min (10 steps) on 16 vCPUs (Intel Xeon), summing to 12 min.", "r²SCAN+rVV10 single point with band energies, 3 runs (44 atoms, 36 k-points, bands at 52 k-points): 12 to 15 s each on 16 vCPUs (Intel Xeon), summing to 39 s.", "Together these used 3.5 vCPU-hours."]}}